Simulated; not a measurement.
{"formula": "V5Se4", "space_group": "C2/m", "property": "phonon spectrum", "method": {"name": "harmonic phonons by finite displacements in r²SCAN", "program": "The DFT code for the forces and phonopy 4.13 for the interpolation, with our own scripts for the force constants and sums", "known_error": "In our tests on crystals that r²SCAN makes magnetic metals, the highest optical frequency at Γ, without any longitudinal shift, was typically 4% from the measured one and at worst 19% (12 crystals), but it gave a stable ferromagnet (hcp Co) a large imaginary mode in two programs."}, "notes": ["The force constants are from frozen waves at 14 distinct wavevectors, on a superlattice that is at least 15 Å across.", "The k-mesh stands for a supercell 43 Å across, and not the 48 or more that we aim at in a metal, to keep within our limits on one calculation's memory and time.", "The electrons are smeared by 0.15 eV, which weakens any anomaly that comes from the Fermi surface.", "The sums over the modes are given whether or not the crystal survives to each temperature, and leave out anharmonicity, thermal expansion, the electrons' part and the spins' part.", "The k-points can move a metal's low modes far: in our tests a denser mesh raised one by half in one metal, and made a large imaginary one real in another.", "An instability that the Fermi surface causes between the calculated wavevectors could be missed, as could a weak one to a uniform strain.", "The Debye temperature is that of a Debye spectrum with the same mean frequency, and can lie far from the usual one, which rests on the sound waves.", "The dispersion's lines are in the reciprocal axes of the conventional cell, and run from Γ up to the wave that doubles the primitive cell. A point with * is interpolated, which is least sure for the lowest branches, and can make a real mode imaginary.", "Wavevectors q are in the reciprocal axes of the conventional cell.", "The remaining notes are on the crystal's structure and ground state.", "r²SCAN can give a metal moments that are too large, or that the real one lacks, and can choose the wrong order.", "r²SCAN's large moments on V made several metals' volumes over 5% too large in our tests."], "caution": "Some of these results are doubtful; see the notes after them.", "structure": {"cell": {"a": 12.832, "b": 3.817, "c": 9.035, "beta": 131.63}, "sites": [["V", "2a", 0, 0, 0], ["V", "4i", 0.3078, 0, 0.6912], ["V", "4i", 0.4053, 0, 0.0727], ["Se", "4i", 0.0652, 0, 0.339], ["Se", "4i", 0.2628, 0, 0.1903]], "relaxed_in": "r²SCAN", "starting_structure": "a calculated one from the Materials Project"}, "values": {"has_imaginary_modes": false, "highest_frequency_cm-1": 320, "optical_frequencies_at_gamma_cm-1": [103, 124, 128, 136, 142, 156, 156, 164, 178, 186, 196, 207, 208, 221, 221, 223, 228, 232, 239, 241, 249, 257, 286, 311], "frequencies_at_zone_boundary_cm-1": {"q = (0, 0, 1/2)": [42, 48, 78, 95, 106, 140, 141, 145, 150, 154, 154, 177, 178, 196, 197, 204, 211, 220, 228, 229, 235, 238, 251, 253, 254, 287, 320], "q = (1, 0, 1/2)": [44, 50, 82, 91, 113, 130, 130, 134, 151, 155, 163, 177, 179, 192, 200, 215, 218, 225, 229, 230, 233, 241, 244, 246, 255, 290, 311], "q = (1, 0, 0)": [70, 72, 99, 108, 109, 122, 135, 139, 140, 152, 162, 165, 178, 184, 197, 198, 218, 228, 228, 230, 235, 239, 248, 249, 254, 291, 318], "q = (1/2, 1/2, 1/2)": [106, 118, 124, 130, 133, 134, 139, 145, 150, 156, 166, 170, 182, 192, 205, 208, 214, 222, 225, 232, 235, 239, 255, 261, 269, 298, 318], "q = (1/2, 1/2, 0)": [109, 115, 124, 131, 132, 132, 141, 145, 149, 156, 166, 172, 183, 194, 206, 208, 212, 219, 225, 230, 236, 241, 255, 262, 269, 298, 319]}, "dispersion_cm-1": {"(ζ, 0, 0)": {"ζ = 0": [0, 0, 0, 103, 124, 128, 136, 142, 156, 156, 164, 178, 186, 196, 207, 208, 221, 221, 223, 228, 232, 239, 241, 249, 257, 286, 311], "ζ = 1/2": [46, 53, 71, 96, 117, 128, 129, 137, 151, 155, 168, 177, 178, 191, 200, 209, 215, 224, 225, 233, 233, 242, 242, 253, 253, 290, 317], "ζ = 1": [70, 72, 99, 108, 109, 122, 135, 139, 140, 152, 162, 165, 178, 184, 197, 198, 218, 228, 228, 230, 235, 239, 248, 249, 254, 291, 318]}, "(0, ζ, 0)": {"ζ = 0": [0, 0, 0, 103, 124, 128, 136, 142, 156, 156, 164, 178, 186, 196, 207, 208, 221, 221, 223, 228, 232, 239, 241, 249, 257, 286, 311], "ζ = 1/2": [112, 118, 121, 126, 133, 140, 141, 146, 146, 153, 160, 172, 189, 195, 202, 205, 214, 223, 225, 233, 237, 237, 254, 262, 270, 298, 319], "ζ = 1": [70, 72, 99, 108, 109, 122, 135, 139, 140, 152, 162, 165, 178, 184, 197, 198, 218, 228, 228, 230, 235, 239, 248, 249, 254, 291, 318]}, "(0, 0, ζ)": {"ζ = 0": [0, 0, 0, 103, 124, 128, 136, 142, 156, 156, 164, 178, 186, 196, 207, 208, 221, 221, 223, 228, 232, 239, 241, 249, 257, 286, 311], "ζ = 1/4*": [25, 32, 58, 95, 115, 132, 138, 144, 152, 156, 161, 177, 181, 196, 203, 207, 214, 220, 225, 231, 233, 239, 245, 253, 254, 287, 315], "ζ = 1/2": [42, 48, 78, 95, 106, 140, 141, 145, 150, 154, 154, 177, 178, 196, 197, 204, 211, 220, 228, 229, 235, 238, 251, 253, 254, 287, 320]}}, "density_of_states": {"bin_width_cm-1": 20, "percent_of_modes": [0, 0, 1, 2, 4, 6, 11, 13, 7, 9, 10, 16, 10, 3, 4, 4, 0]}, "mean_frequency_cm-1": 189, "mean_frequency_by_element_cm-1": {"V": 212, "Se": 159}, "debye_temperature_of_the_mean_frequency_K": 362, "widest_gap_cm-1": 13, "branch_groups": [{"branches": 25, "range_cm-1": [0, 278], "kinetic_energy_percent": {"V": 53, "Se": 47}}, {"branches": 1, "range_cm-1": [286, 298], "kinetic_energy_percent": {"V": 87, "Se": 13}}, {"branches": 1, "range_cm-1": [311, 320], "kinetic_energy_percent": {"V": 87, "Se": 13}}], "zero_point_energy_meV_per_atom": 35.1, "vibrational_free_energy_meV_per_atom": {"50 K": 35, "100 K": 32, "200 K": 17, "298 K": -10, "600 K": -132, "1000 K": -354}, "vibrational_entropy_J_per_K_mol_atoms": {"50 K": 2.0, "100 K": 8.5, "200 K": 21.0, "298 K": 29.9, "600 K": 46.7, "1000 K": 59.3}, "isochoric_heat_capacity_J_per_K_mol_atoms": {"50 K": 5.0, "100 K": 14.1, "200 K": 21.2, "298 K": 23.1, "600 K": 24.5, "1000 K": 24.8}, "isochoric_specific_heat_at_298_K_J_per_g_K": 0.365, "mean_on_site_force_constant_N_per_m": {"V": 146, "Se": 131}, "rms_displacement_along_one_axis_at_298_K_Å": {"V": 0.078, "Se": 0.079}, "rms_displacement_along_one_axis_at_0_K_Å": {"V": 0.043, "Se": 0.039}, "rms_displacement_by_axis_at_298_K_Å": {"V": {"a": 0.082, "b": 0.074, "c": 0.081}, "Se": {"a": 0.08, "b": 0.078, "c": 0.081}}}, "ground_state": {"method": "r²SCAN", "program": "dft", "energy_above_hull_meV_per_atom": 63, "magnetic_order": "antiferromagnetic"}, "notes_on_the_results": {"notes": ["The zone's boundary is listed only where a wave doubles the cell. The softest mode there has 54% of its kinetic energy on Se and 46% on V, and moves the atoms mostly along a.", "It's calculated as a metal, without LO–TO splitting, so if the real crystal has a gap, the top of each band of modes may be too low.", "The forces are those of its calculated antiferromagnetic order at 0 K.", "The remaining notes are on the crystal's structure and ground state.", "The crystal's relaxation began in space group I4/m with 9 atoms in the primitive cell, and didn't keep that symmetry.", "The ground state's bands, in r²SCAN, touch or overlap only slightly, and that functional can close a real gap."]}, "run_times": {"this_property": ["r²SCAN single point, 169 runs (spin-polarised): from 31 s (18 atoms, 240 k-points) to 9.2 min (72 atoms, 60 k-points) on 16 vCPUs (AMD EPYC), summing to 10 h.", "phonopy, phonon spectrum and thermal properties from given force constants (9 atoms): 2 s on 4 vCPUs (AMD EPYC).", "phonopy, phonon density of states from given force constants (9 atoms): 2 s on 4 vCPUs (AMD EPYC).", "phonopy, phonon dispersion from given force constants (9 atoms): 2 s on 4 vCPUs (AMD EPYC).", "Together these used 165 vCPU-hours."]}}